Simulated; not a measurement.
{"formula": "CsCdSb", "space_group": "P4/nmm", "property": "band gap", "method": {"name": "HSE06, without phonons or spin–orbit coupling, but for the values that name the coupling", "program": "dft", "known_error": "In our tests HSE06 closed several narrow gaps, of up to 0.3 eV, and an optical one of 0.75 eV. A zero can also be false where the real crystal has a lower symmetry."}, "caution": "The crystal's structure or ground state is in some doubt; see the notes after the results.", "values": {"band_gap_eV": 0.0, "band_gap_with_spin_orbit_eV": 0.0}, "structure": {"origin_choice": 2, "cell": {"a": 4.92, "c": 8.884}, "sites": [["Cs", "2c", 0.25, 0.25, 0.3507], ["Cd", "2a", 0.75, 0.25, 0], ["Sb", "2c", 0.25, 0.25, 0.8124]], "relaxed_in": "r²SCAN+rVV10", "starting_structure": "a calculated one from the Open Quantum Materials Database"}, "ground_state": {"method": "r²SCAN+rVV10", "program": "dft", "energy_above_hull_meV_per_atom": 0, "band_gap_eV": 0.0, "band_gap_with_spin_orbit_eV": 0.0, "magnetic_order": "none"}, "notes_on_the_results": {"notes": ["The valence and conduction bands overlap, by at least 0.06 eV.", "When HSE06 is made self-consistent with spin–orbit coupling, any gap is still under 0.05 eV.", "The remaining notes are on the crystal's structure and ground state.", "The ground state's bands, in r²SCAN+rVV10, touch or overlap only slightly, and that functional can close a real gap."]}, "run_times": {"this_property": ["HSE06 single point with band energies (6 atoms, 64 k-points, bands at 3 k-points): 13 s on 16 vCPUs (AMD EPYC).", "HSE06+SOC single point with band energies (6 atoms, 64 k-points, bands at 2 k-points): 4.6 min on 16 vCPUs (Intel Xeon).", "Together these used 77 vCPU-minutes."]}}